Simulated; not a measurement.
{"formula": "La2Ni2O5", "space_group": "P4_2/m", "property": "lattice thermal conductivity", "of": {"temperature_K": 300}, "method": {"name": "the phonons' Boltzmann equation with three-phonon, four-phonon and isotope scattering, and wave-like tunnelling between branches, on forces from r²SCAN+U", "program": "The DFT code, phono3py 4.13 and FourPhonon 1.3, with our own scripts for the force constants", "known_error": "In our test of r²SCAN near 300 K on 44 crystals that are bonded in three dimensions, it lay typically 13% above single crystals' measured values and 50% above polycrystals', and one in ten was off by a factor of 2."}, "notes": ["The conductivity is a mean over directions, for the perfect lattice as it is at 0 K, whether or not that survives to this temperature.", "The force constants were fitted to the forces in 78 randomly displaced supercells, with Born charges found by perturbation theory with r²SCAN+U.", "The strongest bonds set the cubic forces' share, which says little of a loosely held atom.", "The carriers' medians are weighted by the heat that each mode carries, and that of the free path needn't be the product of the other two. These medians follow whichever modes still carry the heat, so more scattering can raise them.", "Branches are counted from the lowest at each wavevector.", "The phonons' mesh has 441 wavevectors, and a listed mode's share of the heat is that of all its equivalent wavevectors together. The modes nearest Γ also stand for the longer waves that the mesh misses, so their shares, and those of the lowest frequencies, depend on the mesh.", "Tunnelling between branches is in the conductivity, and is left out of the shares of the heat and of the medians.", "The crystal is taken as perfectly ordered, and any mixing of its elements on one kind of site, as in a solid solution, would usually lower the conductivity, and greatly if their masses differ widely.", "Wavevectors q are in the reciprocal axes of the conventional cell.", "The remaining notes are on the crystal's structure and ground state.", "In a compound of low-spin Fe, Co or Ni without moments, the gap in r²SCAN+U can be too wide as well as too narrow."], "caution": "The crystal's structure or ground state is in some doubt; see the notes after the results.", "values": {"conductivity_W_per_m_K": 10, "conductivity_by_axis_W_per_m_K": {"a": 8.6, "b": 8.6, "c": 13}, "isotopically_pure_conductivity_W_per_m_K": 10, "conductivity_in_100_nm_grains_W_per_m_K": 5.9, "conductivity_by_axis_within_one_100_nm_grain_W_per_m_K": {"a": 4.7, "b": 4.7, "c": 8.2}, "frequency_below_which_heat_is_carried_in_100_nm_grains_cm-1": {"50%": 89, "90%": 318}, "percent_of_heat_by_the_lowest_three_branches_in_100_nm_grains": 50, "lattice_thermal_diffusivity_mm2_per_s": 4.0, "isochoric_heat_capacity_MJ_per_m3_K": 2.52, "heat_carriers": {"median_free_path_nm": 76, "median_speed_km_per_s": 3.1, "median_lifetime_ps": 23, "percent_of_heat_capacity_that_carries_half_the_heat": 0.68}, "frequency_below_which_heat_is_carried_cm-1": {"50%": 58, "90%": 228}, "percent_of_heat_by_frequency_cm-1": {"0 to 50": 40, "50 to 100": 32, "100 to 150": 8, "150 to 200": 6, "200 to 250": 5, "250 to 300": 2, "300 to 350": 1, "over 350": 5}, "percent_of_heat_by_branch": {"1": 17, "2": 28, "3": 24, "4": 2, "5": 2, "6": 1, "7 to 54": 25}, "modes_that_carry_the_most_heat": [{"branch": 3, "at": "q = (0, 0, 1/9)", "equivalent_wavevectors": 2, "frequency_cm-1": 47, "speed_km_per_s": 6.5, "lifetime_ps": 100, "percent_of_heat": 6.0}, {"branch": 3, "at": "q = (1/7, 0, 0)", "equivalent_wavevectors": 4, "frequency_cm-1": 42, "speed_km_per_s": 5.8, "lifetime_ps": 49, "percent_of_heat": 5.0}, {"branch": 2, "at": "q = (1/7, 0, 1/9)", "equivalent_wavevectors": 8, "frequency_cm-1": 37, "speed_km_per_s": 3.6, "lifetime_ps": 74, "percent_of_heat": 4.8}, {"branch": 2, "at": "q = (1/7, 0, 0)", "equivalent_wavevectors": 4, "frequency_cm-1": 23, "speed_km_per_s": 3.8, "lifetime_ps": 100, "percent_of_heat": 4.6}, {"branch": 3, "at": "q = (1/7, 0, 1/9)", "equivalent_wavevectors": 8, "frequency_cm-1": 56, "speed_km_per_s": 5.4, "lifetime_ps": 27, "percent_of_heat": 4.0}, {"branch": 2, "at": "q = (1/7, 1/7, 1/9)", "equivalent_wavevectors": 8, "frequency_cm-1": 44, "speed_km_per_s": 3.5, "lifetime_ps": 63, "percent_of_heat": 3.4}, {"branch": 1, "at": "q = (1/7, 0, 1/9)", "equivalent_wavevectors": 8, "frequency_cm-1": 29, "speed_km_per_s": 3.3, "lifetime_ps": 50, "percent_of_heat": 2.8}, {"branch": 3, "at": "q = (1/7, 1/7, 0)", "equivalent_wavevectors": 4, "frequency_cm-1": 60, "speed_km_per_s": 5.6, "lifetime_ps": 31, "percent_of_heat": 2.4}], "heat_capacity_weighted_anharmonic_linewidth_percent_of_frequency": 1.0, "cubic_forces_at_classical_thermal_displacements_percent_of_harmonic": 15, "four_phonon_percent_of_heat_carrying_phonons_scattering": 3, "tunnelling_percent_of_conductivity": 3}, "structure": {"cell": {"a": 6.631, "c": 5.386}, "sites": [["La", "4j", 0.1089, 0.27, 0], ["Ni", "4j", 0.4124, 0.6734, 0], ["O", "2e", 0, 0, 0.25], ["O", "8k", 0.2233, 0.5879, 0.2443]], "relaxed_in": "r²SCAN+U (U = 2.4 eV on Ni)", "starting_structure": "a guess, made by putting other elements into another crystal's structure, and relaxing or resizing it with learned potentials"}, "ground_state": {"method": "r²SCAN+U", "program": "dft", "energy_above_hull_meV_per_atom": 148, "magnetic_order": "none"}, "notes_on_the_results": {"notes": ["The conductivity would be 3% higher without four-phonon scattering, and unchanged in the relaxation-time approximation.", "Our own correction for the longest sound waves, which phono3py's mesh samples poorly, gives 15% of the conductivity.", "The grains' walls are taken to scatter every phonon. The conductivity in grains includes 0.32 W/(m K) of tunnelling, which was calculated again with the walls' scattering added to the modes' widths. The values by axis within one grain include tunnelling.", "Tunnelling isn't calculated again for the mean values without four-phonon scattering and with one isotope of each element, but is held at 0.31 W/(m K).", "By the fitted force constants, the lowest optical mode at Γ is 102 cm⁻¹, moving the atoms mostly perpendicular to c, with 85% of its kinetic energy on La; and the lowest mode of the waves that double the cell, at X, is 64 cm⁻¹, moving the atoms mostly along c, with 87% of its kinetic energy on La. A mode can be low because its atoms are heavy, so these shares needn't show which atom is held most loosely.", "A separate calculation of its harmonic spectrum, by frozen waves, found no imaginary mode at its own wavevectors.", "The remaining notes are on the crystal's structure and ground state.", "Another structure of this formula, one from the Materials Project in space group Ima2, lies 72 meV per atom below the crystal.", "Another structure of this formula, one from the Materials Project in space group C2/c, lies 56 meV per atom below the crystal."]}, "run_times": {"this_property": ["Drawing of randomly displaced supercells: 2 s on 4 vCPUs (AMD EPYC).", "r²SCAN+U single point, 82 runs: from 6 s (54 atoms, 2×2×2 k-mesh) to 51 s (90 atoms, 18 k-points) on 16 vCPUs, summing to 22 min.", "r²SCAN+U DFPT permittivity and Born charges with their ground state (18 atoms, 72 k-points, further k-points of its own for the field's response): 21 s on 16 vCPUs (AMD EPYC).", "phono3py and FourPhonon, phonon Boltzmann transport with three-phonon scattering and randomly sampled four-phonon processes, after a fit of force constants to given forces (18 atoms, 441 three-phonon q-points): 4.9 min on 16 vCPUs (AMD EPYC).", "Together these used 7.3 vCPU-hours."]}}